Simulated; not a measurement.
{"formula": "NiPt5Ga2", "space_group": "Pbam", "property": "orbital make-up of the electronic states", "method": {"name": "r²SCAN, with Löwdin's projections of the states", "program": "our DFT code", "known_error": "In our tests on 61 crystals, our DFT code and VASP agreed within 0.05 eV on a centre and 1 point on a share nine times in ten, but another choice of orbitals often changes a share by 10 to 60% of itself, and typically moves a centre by 0.1 eV, or by 0.3 for an early metal's d and 0.7 for a metal's p."}, "notes": ["Our DFT code projects the states on free atoms' orbitals, made orthogonal by Löwdin's method, and our own script averages over energy, so counts and shares are approximate.", "A shell's centre is the mean energy of the middle 80% of its filled states, over all its element's atoms, and its marks are the means around their 10% and 90% points. Its count includes its share of the bonds, so a formally empty shell has one too.", "Energies are from the Fermi level, and states are counted down to −12 eV, or −17 for Ga 4s and Ga 4p. A shell may have gaps between its marks, so its centre is a mean and needn't be a level. Weight in a distant band can pull a mark far out, and the centre too.", "Densities of states are of both spins, and are converged to about 5%, except beside narrow peaks and in dips. Those at the Fermi level are averaged over about 0.1 eV, so beside a steep edge they take in its tail.", "The rest of the states lies in shells that aren't named, such as most elements' outer s, or in no orbital, as between the atoms. Most metals' empty p shells aren't projected on, so their neighbours' counts and shares take in part of that weight.", "These states are calculated without spin–orbit coupling, which would split Pt 5d.", "The remaining notes are on the crystal's structure and ground state.", "r²SCAN can give a metal moments that are too large, or that the real one lacks, and can choose the wrong order."], "values": {"filled_shells": {"Ni 3d": {"electrons_per_atom": 8.7, "centre_eV": -1.95, "lower_mark_eV": -4.2, "upper_mark_eV": -0.7}, "Pt 5d": {"electrons_per_atom": 9.0, "centre_eV": -3.45, "lower_mark_eV": -5.9, "upper_mark_eV": -1.1}, "Ga 4s": {"electrons_per_atom": 1.2, "centre_eV": -7.03, "lower_mark_eV": -9.8, "upper_mark_eV": -0.7}, "Ga 4p": {"electrons_per_atom": 2.2, "centre_eV": -4.88, "lower_mark_eV": -7.8, "upper_mark_eV": -1.7}}, "states_at_the_fermi_level_per_eV_per_atom": 0.45, "mean_states_per_eV_per_atom_in_ranges_from_the_fermi_level": {"−1.5 to 0 eV": 1.03, "−0.3 to 0 eV": 0.53, "0 to 0.3 eV": 0.51, "0 to 1.5 eV": 0.3}, "shares_at_the_fermi_level_percent": {"Pt 5d": 54, "Ni 3d": 22, "Ga 4s": 8, "Ga 4p": 6, "the rest": 10}, "states_at_the_fermi_level_per_eV_per_atom_of_its_element": {"Ni 3d": 0.78, "Pt 5d": 0.39, "Ga 4s": 0.15, "Ga 4p": 0.11}}, "structure": {"cell": {"a": 5.443, "b": 10.865, "c": 3.896}, "sites": [["Ni", "2a", 0, 0, 0], ["Pt", "2c", 0, 0.5, 0], ["Pt", "4g", 0.0406, 0.2386, 0], ["Pt", "4h", 0.2293, 0.8838, 0.5], ["Ga", "4h", 0.2306, 0.6259, 0.5]], "relaxed_in": "r²SCAN", "starting_structure": "a calculated one from the Alexandria database"}, "ground_state": {"method": "r²SCAN", "program": "our DFT code", "energy_above_hull_meV_per_atom": 12, "magnetic_order": "ferromagnetic"}, "notes_on_the_results": {"notes": ["Within 1.5 eV of the Fermi level the density of states, per eV and atom and averaged over about 0.1 eV, is highest (1.54) at the lower end of that range. Within 1.5 eV of the Fermi level it is lowest (0.13) at +0.85 eV."]}, "run_times": {"this_property": ["Our DFT code, r²SCAN single point with density of states (16 atoms, 252 k-points, 1,224-point k-mesh for the density of states, spin-polarised): 3.0 min on 16 vCPUs (Intel Xeon)."]}}